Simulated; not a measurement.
{"material": "amorphous SiO₂/largely crystalline HfO₂ with an oxide layer of 50% Cs and 50% Nb", "family": "dipole layers between amorphous silica and largely crystalline hafnia", "design": {"dopant": "Cs", "codopant": "Nb", "share": 50}, "added_cations_1e14_per_cm2": {"Cs": 3.63, "Nb": 3.63}, "method": "Learned potentials made this structure. NEP89 quenched the two films, and PET-MAD relaxed them, and then, with every mass set to 25 u, melted the middle of the stack at 5000 K, held it at 3200 K for 4.5 ps, cooled it to 1400 K in 9 ps and then to 100 K, and relaxed it. r²SCAN at 500 eV (PAW, Γ point, dipole correction) then relaxed it for up to 12 steps, towards 0.12 eV/Å. Atoms tagged 0 stayed where the potentials put them, and those tagged 2 moved as one body. The undoped stacks' and crystalline oxides' values were calculated beforehand in the DFT code, with the same PAW files. A threshold shift is the vacuum step of a blank, which is the same stack with a layer of HfO₂, less this stack's.", "check_against_measurements": "This method missed its check: for six elements, differences between mean shifts were 0.32 V off, where 0.25 was allowed and predicting no change gives 0.44. That supports a large change's direction, and not its size. The other quantities are unchecked. No measured shift was compared for Cs. No measured shift was compared for Nb.", "limits": "There is no silicon channel, gate metal or fixed charge, and the layer was put at the interface by hand. The potentials have no explicit long-range electrostatics. PET-MAD's energies favour large dipoles more than r²SCAN's do, so it probably exaggerates differences between layers. The slab's free faces can set its gap. The melt's height is fixed by an assumed volume for each oxide, which the added thickness mostly repeats.", "note": "This is one small glass. Its step scatters from glass to glass by 0.6 to 1.2 V, depending on the layer, so only the mean of many is a prediction. A state's shares are as the DFT code divides it among the atoms, and another division would give other shares.", "zero_of_the_shifts": "The blank only adds HfO₂ to HfO₂, which should shift nothing, yet its vacuum step lies 0.26 ± 0.05 V from that of the stack with no layer, for an unknown cause. So the zero of these shifts is unsure by about that much, and those from the blank were mostly more negative than the measured ones.", "threshold_shift_of_all_cells_V": {"mean": -1.12, "standard_error": 0.103, "cells": 126, "mean_from_the_stack_with_no_layer": -0.86}, "r2SCAN": {"vacuum_step_hafnia_less_silica_eV": -0.07, "slab_gap_eV": 4.064, "highest_filled_state_shares": {"O": 0.95, "Si": 0.0, "Hf": 0.04, "Cs": 0.0, "Nb": 0.0}, "lowest_empty_state_shares": {"O": 0.35, "Si": 0.03, "Hf": 0.01, "Cs": 0.01, "Nb": 0.6}, "threshold_shift_V": -1.548, "largest_force_left_eV_per_angstrom": 0.482, "dopants": {"Cs": {"effective_coordination_number": 6.39, "oxygen_bond_angstrom": 3.175, "share_of_its_oxygens_on_Si": 0.5, "share_of_its_oxygens_on_Hf": 0.32}, "Nb": {"effective_coordination_number": 4.09, "oxygen_bond_angstrom": 1.9, "share_of_its_oxygens_on_Si": 0.07, "share_of_its_oxygens_on_Hf": 0.5}}, "Si_O_Si_bridges": 48, "oxygens_on_one_Si": 1, "O_O_bonds": 0}, "structure_from_the_learned_potentials": {"cell_angstrom": [10.5, 10.5, 31.0], "elements": "O O O O O O Si Si O Si Si O Si Si O O O Si O O O O O Si O Si O O O O O O Si O O Si Si Si O Si O O O O Si O O O Si O O Si Si Si O Si O O O Si O Si O O O Si O O O Si O O O Hf O Hf O O Hf O O O O O Hf Hf O O O O O O Hf O Hf O O O O Hf O O O O O O Hf Hf Hf Hf O O Hf O O O Hf Hf O O O Hf O O O Hf Hf Hf O Hf O O O Hf Hf O O Hf O O O O O Hf O O O O O O Cs Nb O Cs Nb O O O O O Nb Cs Cs Nb", "tags": "01001011010111000000111110000110010111011001010100001110001000111111111121122112221212221211211211112221111212112222212221212222212112111211211111111111111111111111", "positions_angstrom": [[6.141, 8.973, 7.784], [10.277, 3.665, 12.356], [9.391, 1.949, 9.544], [10.166, 5.298, 6.738], [0.968, 7.656, 10.303], [6.963, 2.756, 8.897], [8.336, 3.19, 9.635], [1.034, 9.881, 13.318], [1.742, 6.793, 5.966], [4.544, 8.822, 10.994], [8.683, 5.002, 7.344], [9.05, 0.392, 11.581], [8.693, 3.518, 12.617], [3.885, 9.784, 13.985], [5.403, 3.307, 6.939], [3.148, 7.397, 8.143], [1.824, 9.548, 8.467], [3.17, 6.574, 6.738], [3.683, 3.306, 8.917], [4.172, 9.455, 9.533], [6.091, 9.193, 11.417], [8.478, 2.146, 13.479], [9.369, 6.678, 11.577], [3.442, 3.467, 10.489], [4.535, 7.171, 10.772], [0.199, 6.823, 6.488], [8.494, 9.266, 7.06], [4.538, 7.1, 6.01], [6.724, 8.22, 5.489], [3.596, 2.061, 11.279], [2.215, 3.208, 13.139], [7.877, 6.436, 7.123], [0.592, 8.653, 9.054], [1.914, 4.001, 10.71], [10.077, 9.801, 9.538], [9.044, 0.42, 9.984], [0.418, 7.155, 11.741], [6.614, 8.954, 12.948], [7.638, 0.006, 9.298], [7.91, 6.272, 12.172], [5.295, 8.842, 13.856], [3.407, 5.007, 6.99], [8.854, 4.558, 8.918], [1.239, 5.85, 12.399], [5.357, 8.448, 6.427], [8.087, 4.946, 13.122], [4.016, 9.436, 6.769], [3.86, 0.964, 13.698], [8.147, 7.855, 6.278], [7.968, 3.675, 6.659], [6.979, 1.038, 6.951], [7.304, 10.127, 7.772], [2.819, 1.693, 12.662], [5.325, 5.804, 10.39], [7.492, 10.21, 13.48], [4.506, 4.257, 7.905], [0.11, 7.644, 7.89], [5.345, 5.358, 8.819], [7.375, 7.52, 13.044], [3.329, 9.028, 8.218], [9.567, 7.525, 5.51], [6.842, 2.643, 7.287], [7.964, 3.334, 11.188], [10.146, 0.036, 13.951], [3.581, 9.278, 12.224], [8.817, 0.569, 13.156], [4.492, 4.575, 11.108], [1.632, 2.889, 19.769], [6.829, 5.941, 10.993], [1.266, 4.203, 12.18], [0.56, 8.459, 12.689], [1.572, 0.665, 12.43], [10.282, 3.592, 25.509], [3.23, 9.327, 20.155], [3.582, 4.539, 18.009], [10.28, 10.283, 23.984], [5.031, 9.164, 23.697], [6.74, 5.314, 21.837], [4.995, 6.79, 21.395], [5.03, 6.442, 23.497], [5.031, 3.913, 23.687], [6.778, 3.593, 25.507], [3.267, 2.585, 21.601], [8.53, 9.168, 23.691], [5.018, 1.513, 21.358], [6.78, 5.031, 23.977], [10.283, 6.399, 25.449], [10.278, 1.149, 25.461], [7.025, 2.547, 21.246], [1.529, 9.163, 23.692], [10.315, 5.307, 21.826], [3.301, 5.32, 21.771], [1.53, 7.69, 25.081], [3.22, 0.089, 21.824], [3.288, 4.097, 20.058], [8.531, 3.918, 23.695], [8.499, 0.058, 19.876], [10.182, 7.81, 21.473], [5.095, 5.508, 19.82], [6.692, 9.327, 20.151], [5.038, 1.192, 23.5], [8.53, 6.445, 23.495], [3.277, 8.839, 25.511], [6.771, 0.056, 21.866], [1.528, 8.124, 19.819], [1.451, 0.12, 19.827], [6.631, 4.184, 20.13], [1.53, 2.444, 25.086], [8.479, 6.667, 21.334], [5.03, 7.692, 25.084], [1.534, 5.434, 19.834], [6.386, 7.063, 17.451], [10.282, 5.029, 23.978], [3.281, 6.396, 25.453], [1.535, 6.44, 23.495], [10.279, 8.84, 25.508], [3.28, 10.277, 23.983], [10.249, 9.25, 19.973], [6.78, 6.399, 25.452], [6.781, 8.841, 25.51], [8.531, 1.197, 23.5], [1.538, 1.453, 21.323], [1.532, 3.911, 23.691], [6.58, 9.478, 17.962], [3.282, 3.59, 25.508], [3.281, 5.029, 23.978], [8.53, 7.695, 25.079], [5.032, 2.445, 25.082], [3.283, 1.148, 25.452], [8.565, 1.238, 21.452], [1.526, 1.19, 23.503], [4.986, 8.15, 19.817], [3.255, 7.87, 21.65], [6.781, 10.283, 23.985], [10.486, 4.139, 20.073], [10.3, 0.024, 21.841], [3.429, 9.315, 18.089], [8.531, 2.445, 25.086], [5.003, 0.152, 19.952], [9.944, 3.697, 18.156], [6.785, 1.15, 25.46], [10.117, 2.539, 21.25], [5.0, 2.949, 19.864], [1.509, 6.758, 21.375], [2.24, 9.505, 14.365], [6.768, 4.261, 18.038], [5.326, 4.65, 15.792], [8.539, 5.094, 19.916], [4.371, 9.814, 15.701], [6.76, 7.847, 21.64], [1.076, 1.157, 16.983], [8.192, 8.207, 17.374], [9.86, 9.05, 17.961], [6.241, 1.777, 15.929], [8.549, 4.631, 17.305], [8.121, 8.804, 15.759], [8.54, 3.843, 15.758], [4.09, 7.04, 16.625], [9.034, 6.428, 17.069], [8.322, 7.977, 19.708], [5.088, 5.451, 17.334], [1.346, 6.933, 17.046], [4.049, 6.076, 13.78], [4.885, 8.711, 17.168]]}, "structure_after_r2SCAN": {"cell_angstrom": [10.5, 10.5, 31.0], "elements": "O O O O O O Si Si O Si Si O Si Si O O O Si O O O O O Si O Si O O O O O O Si O O Si Si Si O Si O O O O Si O O O Si O O Si Si Si O Si O O O Si O Si O O O Si O O O Si O O O Hf O Hf O O Hf O O O O O Hf Hf O O O O O O Hf O Hf O O O O Hf O O O O O O Hf Hf Hf Hf O O Hf O O O Hf Hf O O O Hf O O O Hf Hf Hf O Hf O O O Hf Hf O O Hf O O O O O Hf O O O O O O Cs Nb O Cs Nb O O O O O Nb Cs Cs Nb", "tags": "01001011010111000000111110000110010111011001010100001110001000111111111121122112221212221211211211112221111212112222212221212222212112111211211111111111111111111111", "positions_angstrom": [[6.141, 8.973, 7.784], [10.192, 3.778, 12.306], [9.391, 1.949, 9.544], [10.166, 5.298, 6.738], [0.928, 7.645, 10.293], [6.963, 2.756, 8.897], [8.336, 3.19, 9.631], [0.803, 9.974, 13.223], [1.742, 6.793, 5.966], [4.455, 8.821, 11.016], [8.683, 5.002, 7.344], [8.959, 0.452, 11.589], [8.614, 3.614, 12.581], [3.613, 9.818, 14.008], [5.403, 3.307, 6.939], [3.148, 7.397, 8.143], [1.824, 9.548, 8.467], [3.17, 6.574, 6.738], [3.683, 3.306, 8.917], [4.172, 9.455, 9.533], [5.974, 9.21, 11.489], [8.399, 2.268, 13.484], [9.24, 6.749, 11.573], [3.368, 3.508, 10.481], [4.445, 7.18, 10.749], [0.199, 6.823, 6.488], [8.494, 9.266, 7.06], [4.538, 7.1, 6.01], [6.724, 8.22, 5.489], [3.458, 2.099, 11.272], [2.085, 3.274, 13.109], [7.877, 6.436, 7.123], [0.592, 8.653, 9.054], [1.86, 4.106, 10.682], [10.077, 9.801, 9.538], [9.041, 0.422, 9.995], [0.297, 7.217, 11.723], [6.443, 9.054, 13.051], [7.638, 0.006, 9.298], [7.796, 6.375, 12.22], [5.102, 9.055, 13.94], [3.407, 5.007, 6.99], [8.854, 4.558, 8.918], [1.144, 5.949, 12.399], [5.357, 8.448, 6.427], [8.005, 5.02, 13.135], [4.016, 9.436, 6.769], [3.622, 0.987, 13.686], [8.147, 7.855, 6.278], [7.968, 3.675, 6.659], [6.979, 1.038, 6.951], [7.304, 10.127, 7.772], [2.635, 1.747, 12.635], [5.256, 5.826, 10.392], [7.369, 10.304, 13.481], [4.506, 4.257, 7.905], [0.11, 7.644, 7.89], [5.345, 5.358, 8.819], [7.213, 7.594, 13.131], [3.329, 9.028, 8.218], [9.567, 7.525, 5.51], [6.842, 2.643, 7.287], [7.901, 3.384, 11.16], [9.981, 0.136, 13.972], [3.429, 9.25, 12.198], [8.672, 0.672, 13.156], [4.436, 4.592, 11.107], [0.019, 3.628, 20.062], [6.734, 6.008, 11.038], [1.193, 4.308, 12.151], [0.248, 8.586, 12.581], [1.374, 0.746, 12.336], [8.692, 4.38, 25.762], [1.703, 10.075, 20.281], [1.891, 4.963, 18.349], [8.691, 11.07, 24.237], [3.441, 9.952, 23.95], [5.14, 6.094, 22.091], [3.42, 7.538, 21.623], [3.44, 7.23, 23.75], [3.442, 4.7, 23.94], [5.189, 4.381, 25.76], [1.653, 3.33, 21.918], [6.941, 9.956, 23.944], [3.416, 2.208, 21.63], [5.191, 5.819, 24.231], [8.693, 7.186, 25.702], [8.689, 1.937, 25.714], [5.444, 3.292, 21.537], [-0.06, 9.95, 23.945], [8.698, 6.08, 22.055], [1.714, 6.113, 22.066], [-0.06, 8.478, 25.334], [1.663, 0.829, 22.027], [1.674, 4.816, 20.429], [6.942, 4.705, 23.948], [6.918, 0.808, 20.15], [8.653, 8.588, 21.739], [3.442, 6.193, 20.067], [5.169, 10.062, 20.419], [3.449, 1.979, 23.753], [6.941, 7.233, 23.748], [1.688, 9.626, 25.764], [5.182, 0.815, 22.126], [-0.019, 8.876, 19.995], [-0.056, 0.888, 20.039], [5.03, 4.899, 20.446], [-0.059, 3.231, 25.339], [6.94, 7.421, 21.592], [3.44, 8.48, 25.337], [-0.046, 6.164, 20.112], [5.017, 7.535, 17.62], [8.693, 5.817, 24.231], [1.692, 7.184, 25.706], [-0.055, 7.228, 23.748], [8.689, 9.628, 25.761], [1.691, 11.065, 24.236], [8.741, 10.035, 20.246], [5.19, 7.187, 25.705], [5.191, 9.629, 25.763], [6.942, 1.985, 23.753], [-0.054, 2.19, 21.584], [-0.057, 4.698, 23.944], [5.181, 10.06, 18.259], [1.692, 4.378, 25.761], [1.692, 5.816, 24.231], [6.94, 8.483, 25.333], [3.442, 3.233, 25.335], [1.694, 1.936, 25.705], [6.983, 2.01, 21.706], [-0.063, 1.978, 23.756], [3.471, 8.833, 19.964], [1.714, 8.653, 21.808], [5.191, 11.071, 24.238], [8.875, 4.895, 20.291], [8.748, 0.806, 22.077], [2.102, 10.081, 18.149], [6.941, 3.232, 25.34], [3.469, 0.861, 20.187], [8.266, 4.424, 18.386], [5.195, 1.938, 25.713], [8.505, 3.312, 21.483], [3.393, 3.664, 20.209], [-0.05, 7.531, 21.595], [1.965, 9.499, 14.225], [5.144, 4.873, 18.389], [3.529, 4.9, 16.207], [6.922, 5.854, 20.154], [3.772, 9.812, 15.76], [5.185, 8.602, 21.884], [0.52, 2.546, 17.422], [6.802, 8.897, 17.706], [8.352, 9.897, 18.269], [5.657, 1.93, 16.269], [6.894, 5.502, 17.665], [6.889, 9.454, 16.059], [6.693, 4.93, 16.02], [2.552, 7.492, 17.143], [7.772, 7.181, 17.567], [6.821, 8.718, 19.989], [3.407, 5.829, 17.687], [-0.185, 8.399, 16.66], [4.397, 6.026, 13.912], [3.577, 9.112, 17.496]]}, "run_times": ["melt and quench of 2 cells with the learned potential PET-MAD, 64 runs (164 atoms): 2,175 to 7,073 s each on 4 vCPUs (AMD EPYC, Intel Xeon).", "r²SCAN relaxation, 127 runs (164 atoms): 113 to 1,420 s each on 16 vCPUs (AMD EPYC, Intel Xeon).", "HSE06 single point, 4 runs (164 atoms): 481 to 994 s each on 16 vCPUs (AMD EPYC, Intel Xeon)."]}